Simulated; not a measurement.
{"formula": "K2Sc2ZrTe6", "space_group": "C2/m", "property": "spin–orbit splittings at the band edges", "method": {"name": "r²SCAN with spin–orbit coupling", "program": "dft", "known_error": "In our tests on 11 semiconductors with no atom heavier than tellurium, r²SCAN's split-off energies were typically 5% under the measured ones (in Carrier and Wei, arXiv:cond-mat/0403409), while its gaps are usually too narrow, and its spin splittings have had only one test against measurement (Sakano et al., arXiv:1205.3005)."}, "notes": ["The bands, and so the gap, were made self-consistent with spin–orbit coupling, with no atom moved.", "The crystal has an inversion, which with time reversal keeps every level twofold, so no band's spins are split.", "Coordinates of k are in the reciprocal axes of the conventional cell.", "The remaining notes are on the crystal's structure and ground state.", "Without spin–orbit coupling, a narrow gap in r²SCAN+rVV10 of a compound of Sb, Te, Hg or Tl can be too wide as well as too narrow.", "With spin–orbit coupling a gap in r²SCAN+rVV10 is usually too narrow, so it needn't be nearer the real one than the gap without."], "caution": "Some of these results are doubtful; see the notes after them.", "values": {"r²SCAN_gap_without_the_coupling_eV": 0.65, "r²SCAN_gap_with_the_coupling_eV": 0.35, "valence_top_at": "Γ", "conduction_bottom_at": "zone-boundary point k = (0, 1, 0)", "valence_spin_splitting_meV": 0, "valence_spin_splitting_coefficient_α_eV_Å": 0, "conduction_spin_splitting_meV": 0, "conduction_spin_splitting_coefficient_α_eV_Å": 0}, "structure": {"cell": {"a": 7.228, "b": 12.514, "c": 8.622, "beta": 106.34}, "sites": [["K", "4g", 0, 0.1664, 0], ["Sc", "4h", 0, 0.3318, 0.5], ["Zr", "2c", 0, 0, 0.5], ["Te", "4i", 0.2677, 0, 0.2996], ["Te", "8j", 0.2357, 0.1642, 0.702]], "relaxed_in": "r²SCAN+rVV10", "starting_structure": "a calculated one from the Alexandria database"}, "ground_state": {"method": "r²SCAN+rVV10", "program": "dft", "energy_above_hull_meV_per_atom": 10, "magnetic_order": "none"}, "notes_on_the_results": {"notes": ["Without the coupling, the valence edge at Γ has three levels within 902 meV. With it, the second pair of levels there lies 426 meV lower than the first, and the third 1.44 eV lower. The closest fit to one threefold level has a split-off energy of 911 meV. That doesn't count as a value, since levels so far apart may be unrelated, and fit by chance.", "Without the coupling, the conduction edge isn't a threefold level that lies clear of the other bands, so it gets no split-off energy."]}, "run_times": {"this_property": ["r²SCAN single point, 2 runs (11 atoms): 18 s (24 k-points) and 42 s (100 k-points) on 4 vCPUs (Intel Xeon).", "r²SCAN single point with band energies, 2 runs (11 atoms, 63 k-points): 7 s (bands at 42 k-points) and 11 s (bands at 136 k-points) on 16 vCPUs (AMD EPYC).", "r²SCAN+SOC single point with band energies (11 atoms, 45 k-points, with a search for the band edges over many further k-points): 15 s on 16 vCPUs (AMD EPYC).", "Together these used 13 vCPU-minutes."]}}